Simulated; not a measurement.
{"formula": "Cs3TbF6", "space_group": "Fm-3m", "property": "Seebeck coefficient against doping and temperature", "of": {"carriers": "electrons"}, "method": {"name": "Boltzmann equation at a constant relaxation time, on r²SCAN's bands with spin–orbit coupling", "program": "VASP 6.6.1 and BoltzTraP2 26.3.1", "known_error": "In our only tests with gaps over 1 eV in r²SCAN, on three oxides and TiCoSb, whose gaps reach 2.2 eV, it fell short of all 14 measured coefficients, typically by a third."}, "notes": ["The bands are VASP's, with its own PAW files, since our DFT code can't give spin–orbit coupling with the PAW files that we made to hold 4f in the core. So their gap without the coupling can differ from the ground state's.", "BoltzTraP2 interpolated the bands from 77 k-points that symmetry leaves distinct, and misses further points near the edges by about 2 meV.", "Each mass is that of one parabolic band with as many electrons and the same conductivity or Seebeck coefficient.", "While one sign of carrier conducts, the coefficient depends on how the relaxation time changes with energy, and not on its length. The second set of values has scattering in proportion to the density of states, which in doped crystals missed measurements by more, nearly always falling short, and sometimes had the wrong sign.", "The highest power factor is sought among the dopings of 10¹⁷ to 10²¹ per cm³ that give the coefficient the carriers' own sign, and leave the Fermi level within 0.5 eV of the gap.", "Doping only moves the Fermi level in the static crystal's bands, which is crude at 10²¹ per cm³. Phonon drag and polarons are left out, and whether the crystal can be so doped or so heated isn't calculated.", "The remaining notes are on the crystal's structure and ground state.", "A real form can lie above another if it is made at high pressure or temperature. DFT can also misrank two forms, as r²SCAN puts rutile above anatase, and hcp Co above bcc.", "Tb is calculated as trivalent, with its 4f electrons held in the core, so their moment and levels are left out. Its PAW file is pslibrary's, regenerated with an added f projector that was set by agreement with VASP.", "Tb's filled 4f level can really lie above the anions' bands, and narrow the gap greatly.", "The gap in r²SCAN is usually too narrow, unless a real 4f level lies inside it."], "caution": "Some of these results are doubtful; see the notes after them.", "values": {"net_doping_per_cm3": [1e+18, 1e+19, 1e+20, 1e+21], "seebeck_coefficient_microvolt_per_K": {"300 K": [-399, -209, -67, null], "600 K": [-490, -294, -121, null], "900 K": [-543, -346, -163, null]}, "seebeck_coefficient_with_scattering_by_density_of_states_microvolt_per_K": {"300 K": [-350, -166, -43, null], "600 K": [-441, -248, -85, null], "900 K": [-493, -297, -120, null]}, "conductivity_over_relaxation_time_1e18_per_ohm_m_s": {"300 K": [0.058, 0.57, 5.5, null], "600 K": [0.056, 0.56, 5.4, null], "900 K": [0.055, 0.54, 5.3, null]}, "fermi_level_above_the_conduction_band_bottom_eV": {"300 K": [-0.05, 0.02, 0.15, null], "600 K": [-0.16, -0.04, 0.14, null], "900 K": [-0.3, -0.11, 0.12, null]}, "conductivity_mass_in_electron_masses": {"300 K": [0.49, 0.49, 0.51, null], "600 K": [0.5, 0.5, 0.52, null], "900 K": [0.52, 0.52, 0.53, null]}, "seebeck_mass_in_electron_masses": {"300 K": [0.48, 0.48, 0.49, null], "600 K": [0.49, 0.49, 0.49, null], "900 K": [0.49, 0.49, 0.49, null]}, "highest_power_factor_over_relaxation_time_1e10_W_per_m_K2_s": {"300 K": 2.9, "600 K": 8.0, "900 K": 14}, "doping_at_that_power_factor_per_cm3": {"300 K": 3e+19, "600 K": 9e+19, "900 K": 1e+20}, "seebeck_coefficient_at_that_power_factor_microvolt_per_K": {"300 K": -129, "600 K": -131, "900 K": -139}, "gap_of_these_bands_eV": 6.43}, "structure": {"cell": {"a": 9.96}, "sites": [["Cs", "4a", 0, 0, 0], ["Cs", "8c", 0.25, 0.25, 0.25], ["Tb", "4b", 0.5, 0.5, 0.5], ["F", "24e", 0.2812, 0, 0]], "relaxed_in": "r²SCAN", "starting_structure": "a calculated one from the Materials Project"}, "ground_state": {"method": "r²SCAN", "program": "our DFT code", "energy_above_hull_meV_per_atom": 38, "magnetic_order_without_4f_moments": "none"}, "notes_on_the_results": {"notes": ["The bands have a gap of 6.43 eV, against a gap of 6.56 eV without spin–orbit coupling. The 4f electrons of Tb are held in the core. That leaves out their moments, which would scatter the carriers, and their levels, which may lie in the gap and trap them.", "Within 0.3 eV of their bottom, the conduction bands have minima at Γ (one valley).", "A null Seebeck coefficient at one doping is where the Fermi level would lie over 0.5 eV beyond the gap, which wasn't calculated.", "The remaining notes are on the crystal's structure and ground state.", "The crystal lies 38 meV per atom above another structure of this formula, one from OQMD in space group P2_1/c."]}, "run_times": {"this_property": ["VASP, r²SCAN single point, 2 runs (10 atoms): 59 s (3×3×3 k-mesh, light settings) and 2.4 min (5×5×5 k-mesh) on 4 vCPUs (AMD EPYC).", "VASP, r²SCAN single point with band energies (10 atoms, 4×4×4 k-mesh, bands at 26 k-points): 3.7 min on 4 vCPUs (AMD EPYC).", "VASP, r²SCAN+SOC single point with band energies, 3 runs (10 atoms, 4×4×4 k-mesh): from 5.4 min (bands at 16 k-points) to 11 min (bands at 82 k-points) on 16 vCPUs, summing to 23 min.", "BoltzTraP2, band interpolation and Boltzmann transport (10 atoms, 15 bands, 77 irreducible k-points): 8 s on 4 vCPUs (AMD EPYC).", "BoltzTraP2, band interpolation and search for valleys (10 atoms, 15 bands, 77 irreducible k-points): 3 s on 4 vCPUs (AMD EPYC).", "Together these used 6.7 vCPU-hours."]}}